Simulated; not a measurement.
{"formula": "CeMnBr6", "space_group": "P-31m", "property": "band gap", "method": {"name": "HSE06, without phonons or spin–orbit coupling", "program": "dft", "known_error": "We have no test on such magnets, and in our tests on 44 magnetic insulators of 3d metals HSE06 missed the measured gap by 0.7 eV on average."}, "notes": ["The least direct gap is taken within one spin.", "HSE06's band edges were sought on its k-mesh, at points where the ground state's bands lie at or near their edges, and where its own levels pointed to a narrower gap. So a place that symmetry doesn't fix is usually taken from those bands, and is only rough.", "Coordinates of k are in the reciprocal axes of the conventional cell.", "The remaining notes are on the crystal's structure and ground state.", "r²SCAN leaves the 4f electron of trivalent Ce at the Fermi level, which can make an insulator a metal. A partly filled 4f shell has several states in r²SCAN, and a calculation can end in one that is up to 0.1 eV per atom above the lowest.", "r²SCAN+U+rVV10 can choose the wrong magnetic order, or give one to a crystal that really has none."], "caution": "The crystal's structure or ground state is in some doubt; see the notes after the results.", "structure": {"cell": {"a": 6.645, "c": 6.858}, "sites": [["Ce", "1a", 0, 0, 0], ["Mn", "1b", 0, 0, 0.5], ["Br", "6k", 0.3223, 0, 0.2614]], "relaxed_in": "r²SCAN+U+rVV10 (U = 1.7 eV on Mn)", "starting_structure": "a calculated one from the Alexandria database"}, "values": {"band_gap_eV": 1.99, "gap_type": "indirect, but nearly direct", "valence_top_at": "near k = (0.25, −0.12, 0.17)", "conduction_bottom_at": "M", "least_direct_gap_eV": 2.02, "least_direct_gap_at": "near k = (0.37, −0.18, 0.13)", "sizes_of_the_largest_moments_within_atomic_spheres_μB": {"Mn": 4.53}}, "ground_state": {"method": "r²SCAN+U+rVV10", "program": "dft", "energy_above_hull_meV_per_atom": 54, "band_gap_eV": 0.94, "magnetic_order": "ferromagnetic", "kind_of_order_is_decided_in_this_method": false}, "notes_on_the_results": {"notes": ["Both edges belong to the majority spin.", "The remaining notes are on the crystal's structure and ground state.", "The crystal's relaxation began in space group C2/m with 8 atoms in the primitive cell, and ended within 0.03 Å of the higher symmetry of space group P-31m.", "The magnetic order is undecided, since the lowest states are too close to rank with confidence.", "Its Ce comes out tetravalent, with no moment, which is doubtful in a compound without N, O, F or Cl: in our tests Ce was trivalent in all 30 such compounds that had a gap and a measured structure, though most of their formulas ask for that. So the real crystal, if it exists, may have moments on Ce, and then a narrower gap or none, whatever the method's usual error."]}, "run_times": {"this_property": ["HSE06 single point with band energies (8 atoms, 32 k-points, bands at 10 k-points, spin-polarised): 4.8 min on 16 vCPUs (Intel Xeon)."]}}